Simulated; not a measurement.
{"material": "TaNi₃ on α-Ga₂O₃(11-20)", "family": "contacts to zinc oxide and gallium oxide", "design": {"semiconductor": "alpha-Ga2O3", "face": "(11-20)", "contact": "TaNi3"}, "name": "TaNi₃ on α-Ga₂O₃(11-20)", "semiconductor": "alpha-Ga2O3", "semiconductor_face": "(11-20)", "contact": "TaNi3", "contact_structure": "relaxed from COD 1522612", "contact_space_group": "I4/mmm", "spin": "none, so any magnetic order is left out", "terminating_element": null, "segregated_element": null, "method": "Periodic cells of alternating semiconductor and contact, each with two interfaces and its own orientation of the contact, which takes the strain. The learned potential PET-MAD chose each cell's endings and arrangement. Our DFT code then relaxed all but the semiconductor's middle in r²SCAN (PAW, 480 eV). A barrier joins r²SCAN's Fermi level to the bulk's HSE06 band edges through the electrostatic potential in that middle, with spin–orbit coupling in the valence edge. It and the interface energy are means of the cell's two interfaces. The interface energy is against the bulk semiconductor and the strained contact, whose strain energy is the learned potential's, at the chemical potentials given, which are in the middle of any range that is left free, and against the pure element for any added atoms. That with no reservoir has each cell at the potentials that favour it least, of those that the two crystals allow. A relaxation has settled once its forces are under 0.12 eV/Å and the next step promises under 0.03 eV, or once they are under 0.35 eV/Å and two steps have gained under 0.03 eV.", "check_against_measurements": {"summary": "This method failed its comparison with measurements on such contacts. Against published electron barriers of 28 contacts on ZnO and β-Ga₂O₃, it was 0.57 eV off (root mean square), and 0.28 eV too low on average. The difference between two contacts was 0.75 eV off, which is worse than the 0.25 eV of predicting none, as it makes barriers vary with the metal far more than measured ones do. Compounds and interface energies are unchecked. That comparison came before the search was made to favour stoichiometric faces, and a rerun of most of its cases was still worse than predicting none. The calculated gaps of ZnO and β-Ga₂O₃ are only 2.50 and 4.19 eV, against a measured 3.35 (as quoted in Allen's thesis, University of Canterbury, 2008) and 4.88 (as quoted by Mock et al., Physical Review B 96, 245205, 2017), so hole barriers are probably too low. So these values are this method's, and aren't known to be a real contact's.", "properties": {}}, "notes": ["every interface is clean and at 0 K; the search lets the outer 3 to 4 Å of each crystal mix, which for a reactive metal can take up most or all of the contact, as that may be only 11 Å thick", "the search is short and can miss the lowest arrangement, and the barriers have no image lowering or band bending", "the k-mesh is shifted to leave out the zone's centre, so states at a band's very edge aren't sampled; a negative barrier means that the Fermi level lies in the band, and its size is rough", "VASP supplied the band edges' small steps from the k-mesh to the true extrema, and the spin–orbit shift", "in choosing the cells, any more or less O than a stoichiometric face has was priced at whichever end of the semiconductor's range of chemical potentials favours it least"], "caution": "Some of these results are doubtful; see the notes after them.", "electron_barrier_eV": 0.52, "hole_barrier_eV": 4.1, "hse06_band_gap_eV": 4.62, "interface_energy_J_per_m2": 0.62, "interface_energy_with_no_reservoir_J_per_m2": 2.16, "values_are": "means over the cells", "cells_without_a_result": 0, "barrier_standard_error_eV": 0.27, "barrier_standard_error_is": "from the 0.27 eV by which such a contact's cells usually scatter", "chemical_potentials_against_the_elements_eV": {"Ga": -2.59, "O": -1.72, "Ta": -0.68, "Ni": -0.23}, "cells": [{"contact_face": "(110)", "contact_strains_percent": [6.9, -4.2], "area_angstrom2": 38.7, "formula": "Ga34Ni29O54Ta13", "electron_barrier_eV": 0.52, "hole_barrier_eV": 4.1, "interface_energy_J_per_m2": 0.62, "rough_electron_barriers_at_the_semiconductors_upper_and_lower_faces_from_the_field_in_its_middle_eV": [0.66, 0.39], "k_mesh": [6, 4, 1], "largest_force_eV_per_angstrom": 0.05, "relaxation_settled": true, "thickest_mixed_layer_angstrom": 1.7, "contact_atoms": 42, "contact_atoms_over_3.6_angstrom_from_the_semiconductors": 23, "structure_from_the_learned_potential": {"lattice_angstrom": [[5.325, 0.0, 0.0], [0.659, 7.264, 0.0], [2.688, 3.449, 36.288]], "species": ["Ta", "Ta", "Ni", "Ni", "Ni", "Ni", "Ni", "Ni", "Ni", "Ta", "Ta", "Ta", "O", "O", "O", "O", "O", "O", "Ga", "Ga", "Ga", "Ga", "O", "O", "O", "O", "O", "O", "Ga", "Ga", "Ga", "Ga", "O", "O", "O", "O", "O", "O", "Ga", "Ga", "Ga", "Ga", "O", "O", "O", "O", "O", "O", "Ga", "Ga", "Ga", "Ga", "O", "O", "O", "O", "O", "O", "Ga", "Ga", "Ga", "Ga", "O", "O", "O", "O", "O", "O", "Ga", "Ga", "Ga", "Ga", "O", "O", "O", "O", "O", "O", "Ga", "Ga", "Ga", "Ga", "O", "O", "O", "O", "O", "O", "Ga", "Ga", "Ga", "Ga", "O", "O", "O", "O", "O", "O", "Ga", "Ta", "Ta", "Ni", "Ni", "Ni", "Ga", "Ni", "Ni", "Ni", "Ta", "Ta", "Ni", "Ni", "Ni", "Ni", "Ta", "Ta", "Ni", "Ni", "Ni", "Ni", "Ni", "Ni", "Ta", "Ta", "Ni", "Ni", "Ni", "Ni", "Ni", "Ni"], "cartesian_positions_angstrom": [[5.233, 0.086, -14.361], [2.945, 3.795, -14.27], [5.562, 3.829, -14.169], [2.514, 0.054, -14.16], [1.444, 1.964, -13.108], [4.197, 1.932, -13.104], [1.633, 5.522, -12.964], [4.504, 5.738, -12.904], [2.814, 3.561, -11.815], [5.568, 3.525, -11.491], [0.063, 0.11, -11.45], [2.725, 0.663, -11.416], [4.04, 4.305, -10.573], [2.347, 6.599, -10.418], [0.212, 1.859, -10.26], [2.862, 1.739, -9.747], [1.102, 4.204, -9.631], [5.213, 6.716, -9.604], [4.622, 4.67, -8.787], [1.419, 2.518, -8.741], [1.683, 6.202, -8.709], [4.323, 1.133, -8.663], [4.764, 2.918, -7.961], [0.898, 0.729, -7.957], [3.176, 5.438, -7.838], [0.501, 5.438, -7.3], [2.136, 2.929, -7.026], [3.533, 0.697, -6.994], [4.355, 6.206, -6.241], [1.964, 4.673, -6.233], [1.643, 1.05, -6.212], [4.026, 2.593, -6.211], [3.874, 4.366, -5.508], [2.438, 6.528, -5.517], [5.495, 1.818, -5.265], [2.829, 1.82, -4.743], [1.198, 4.34, -4.523], [5.117, 6.553, -4.524], [1.357, 2.582, -3.738], [4.298, 1.05, -3.738], [4.627, 4.682, -3.738], [1.687, 6.214, -3.738], [0.873, 0.713, -2.982], [4.781, 2.919, -2.982], [3.157, 5.448, -2.76], [5.819, 5.448, -2.225], [3.536, 0.713, -2.003], [2.119, 2.919, -2.003], [4.349, 6.214, -1.246], [1.965, 4.682, -1.246], [1.635, 1.05, -1.246], [4.019, 2.582, -1.246], [3.865, 4.345, -0.489], [2.449, 6.551, -0.489], [5.49, 1.816, -0.267], [2.827, 1.816, 0.267], [1.203, 4.345, 0.489], [5.111, 6.551, 0.489], [1.357, 2.582, 1.246], [4.298, 1.05, 1.246], [4.627, 4.682, 1.246], [1.687, 6.214, 1.246], [0.873, 0.713, 2.003], [4.781, 2.919, 2.003], [3.157, 5.448, 2.225], [0.494, 5.448, 2.76], [3.536, 0.713, 2.982], [2.119, 2.919, 2.982], [4.349, 6.214, 3.738], [1.965, 4.682, 3.738], [1.635, 1.05, 3.738], [4.019, 2.582, 3.738], [3.856, 4.343, 4.525], [2.455, 6.553, 4.52], [5.489, 1.815, 4.736], [2.829, 1.813, 5.262], [1.214, 4.379, 5.519], [5.093, 6.523, 5.523], [1.351, 2.594, 6.192], [4.292, 1.039, 6.223], [1.701, 6.208, 6.237], [4.604, 4.698, 6.243], [0.853, 0.689, 6.983], [4.796, 2.944, 6.986], [3.15, 5.464, 7.332], [0.498, 5.449, 7.89], [2.14, 2.913, 7.924], [3.517, 0.703, 7.97], [1.654, 1.114, 8.651], [4.055, 2.562, 8.685], [1.948, 4.631, 8.767], [4.372, 6.214, 8.801], [0.195, 1.825, 9.559], [3.727, 4.243, 9.631], [2.547, 6.736, 9.729], [2.858, 1.852, 10.271], [1.306, 4.263, 10.544], [5.055, 6.832, 10.558], [5.292, 1.23, 11.293], [2.782, 3.45, 11.45], [3.423, 7.241, 11.469], [5.366, 3.687, 12.009], [3.799, 5.346, 13.042], [1.3, 1.732, 13.073], [1.345, 5.487, 13.084], [3.812, 1.774, 13.134], [2.51, 3.514, 14.271], [5.628, 7.235, 14.277], [5.188, 3.555, 14.43], [2.998, 7.253, 14.465], [1.409, 5.381, 15.631], [3.772, 1.772, 15.646], [4.053, 5.367, 15.669], [1.08, 1.768, 15.679], [5.566, 7.19, 16.886], [2.572, 3.576, 16.891], [5.243, 3.582, 16.955], [2.903, 7.203, 16.947], [4.075, 5.39, 18.181], [1.074, 1.758, 18.184], [1.411, 5.388, 18.2], [3.75, 1.756, 18.197], [2.904, 7.204, 19.491], [5.24, 3.578, 19.507], [2.579, 3.572, 19.436], [5.571, 7.2, 19.445], [1.417, 5.406, 20.697], [3.76, 1.732, 20.694], [4.101, 5.421, 20.746], [1.075, 1.752, 20.758]]}, "structure_relaxed_in_r2scan": {"lattice_angstrom": [[5.325, 0.0, 0.0], [0.659, 7.264, 0.0], [2.704, 3.404, 36.284]], "species": ["Ta", "Ta", "Ni", "Ni", "Ni", "Ni", "Ni", "Ni", "Ni", "Ta", "Ta", "Ta", "O", "O", "O", "O", "O", "O", "Ga", "Ga", "Ga", "Ga", "O", "O", "O", "O", "O", "O", "Ga", "Ga", "Ga", "Ga", "O", "O", "O", "O", "O", "O", "Ga", "Ga", "Ga", "Ga", "O", "O", "O", "O", "O", "O", "Ga", "Ga", "Ga", "Ga", "O", "O", "O", "O", "O", "O", "Ga", "Ga", "Ga", "Ga", "O", "O", "O", "O", "O", "O", "Ga", "Ga", "Ga", "Ga", "O", "O", "O", "O", "O", "O", "Ga", "Ga", "Ga", "Ga", "O", "O", "O", "O", "O", "O", "Ga", "Ga", "Ga", "Ga", "O", "O", "O", "O", "O", "O", "Ga", "Ta", "Ta", "Ni", "Ni", "Ni", "Ga", "Ni", "Ni", "Ni", "Ta", "Ta", "Ni", "Ni", "Ni", "Ni", "Ta", "Ta", "Ni", "Ni", "Ni", "Ni", "Ni", "Ni", "Ta", "Ta", "Ni", "Ni", "Ni", "Ni", "Ni", "Ni"], "cartesian_positions_angstrom": [[5.218, 0.114, -14.365], [2.929, 3.839, -14.275], [5.564, 3.926, -14.173], [2.516, 0.104, -14.186], [1.461, 2.027, -13.132], [4.205, 1.968, -13.083], [1.676, 5.626, -12.967], [4.481, 5.792, -12.876], [2.792, 3.64, -11.81], [5.579, 3.532, -11.529], [0.013, 0.136, -11.408], [2.666, 0.703, -11.444], [4.059, 4.33, -10.589], [2.302, 6.634, -10.407], [0.242, 1.869, -10.269], [2.875, 1.716, -9.707], [1.099, 4.213, -9.568], [5.214, 6.697, -9.545], [4.621, 4.676, -8.806], [1.433, 2.517, -8.743], [1.672, 6.177, -8.712], [4.324, 1.13, -8.647], [4.75, 2.922, -7.946], [0.892, 0.729, -7.937], [3.176, 5.435, -7.807], [0.504, 5.437, -7.247], [2.129, 2.92, -6.991], [3.538, 0.701, -6.956], [4.359, 6.199, -6.245], [1.961, 4.673, -6.235], [1.642, 1.048, -6.216], [4.024, 2.595, -6.215], [3.868, 4.36, -5.481], [2.445, 6.534, -5.488], [5.492, 1.82, -5.241], [2.829, 1.821, -4.712], [1.201, 4.342, -4.5], [5.114, 6.547, -4.5], [1.357, 2.582, -3.738], [4.298, 1.05, -3.738], [4.627, 4.682, -3.738], [1.687, 6.214, -3.738], [0.873, 0.713, -2.982], [4.781, 2.919, -2.982], [3.157, 5.448, -2.76], [5.819, 5.448, -2.225], [3.536, 0.713, -2.003], [2.119, 2.919, -2.003], [4.349, 6.214, -1.246], [1.965, 4.682, -1.246], [1.635, 1.05, -1.246], [4.019, 2.582, -1.246], [3.865, 4.345, -0.489], [2.449, 6.551, -0.489], [5.49, 1.816, -0.267], [2.827, 1.816, 0.267], [1.203, 4.345, 0.489], [5.111, 6.551, 0.489], [1.357, 2.582, 1.246], [4.298, 1.05, 1.246], [4.627, 4.682, 1.246], [1.687, 6.214, 1.246], [0.873, 0.713, 2.003], [4.781, 2.919, 2.003], [3.157, 5.448, 2.225], [0.494, 5.448, 2.76], [3.536, 0.713, 2.982], [2.119, 2.919, 2.982], [4.349, 6.214, 3.738], [1.965, 4.682, 3.738], [1.635, 1.05, 3.738], [4.019, 2.582, 3.738], [3.859, 4.348, 4.499], [2.452, 6.55, 4.495], [5.49, 1.816, 4.704], [2.832, 1.813, 5.237], [1.206, 4.373, 5.485], [5.102, 6.532, 5.491], [1.346, 2.592, 6.191], [4.29, 1.037, 6.238], [1.702, 6.21, 6.243], [4.602, 4.706, 6.244], [0.864, 0.704, 6.955], [4.789, 2.942, 6.956], [3.151, 5.473, 7.272], [0.51, 5.455, 7.84], [2.146, 2.919, 7.888], [3.524, 0.691, 7.951], [1.672, 1.131, 8.653], [4.06, 2.586, 8.692], [1.942, 4.624, 8.767], [4.37, 6.182, 8.811], [0.199, 1.832, 9.524], [3.739, 4.309, 9.544], [2.561, 6.766, 9.706], [2.876, 1.877, 10.236], [1.325, 4.231, 10.502], [5.087, 6.837, 10.523], [5.299, 1.266, 11.281], [2.774, 3.434, 11.494], [3.476, 7.228, 11.448], [5.389, 3.696, 12.04], [3.816, 5.379, 13.054], [1.299, 1.722, 13.061], [1.364, 5.478, 13.111], [3.817, 1.74, 13.102], [2.498, 3.519, 14.273], [5.589, 7.194, 14.316], [5.167, 3.557, 14.423], [2.961, 7.262, 14.472], [1.399, 5.371, 15.645], [3.766, 1.766, 15.633], [4.029, 5.366, 15.673], [1.047, 1.763, 15.678], [5.551, 7.18, 16.872], [2.556, 3.553, 16.878], [5.23, 3.587, 16.962], [2.89, 7.211, 16.957], [4.052, 5.388, 18.182], [1.046, 1.754, 18.184], [1.408, 5.382, 18.195], [3.739, 1.75, 18.188], [2.886, 7.21, 19.495], [5.225, 3.591, 19.508], [2.565, 3.564, 19.427], [5.556, 7.183, 19.438], [1.417, 5.396, 20.699], [3.76, 1.729, 20.667], [4.07, 5.419, 20.738], [1.063, 1.755, 20.739]]}}], "notes_on_the_results": {"notes": ["in its cell the two crystals have mixed, so the interface isn't abrupt: the barrier there is that of the mixed layer found, and not of the contact's own crystal and face, and the interface energy includes the heat of that reaction, as far as this thin cell and short search let it go", "the search could add or remove atoms at the chemical potentials given, as if from a reservoir, and the interface energy includes what that gained; had the two crystals been their only source, with pure elements left over, the same cells would give 2.16 J/m², or less if those elements reacted in turn"]}, "run_times": ["structure search with the learned potential PET-MAD (130 atoms): 666 s on 16 vCPUs (AMD EPYC).", "r²SCAN relaxation in our DFT code (130 atoms): 341 s on 16 vCPUs (Intel Xeon).", "r²SCAN single point in our DFT code (130 atoms): 682 s on 16 vCPUs (Intel Xeon)."]}